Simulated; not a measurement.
{"formula": "Pd3PtSb", "space_group": "C2/m", "property": "Mössbauer parameters", "of": {"nucleus": "121Sb"}, "method": {"name": "r²SCAN", "program": "dft", "known_error": "In our tests its isomer shifts missed 16 measured ones by 0.5 mm/s on average, and its quadrupole couplings missed 83 measured ones of various elements, three of them Sb's, by 10% in the median."}, "notes": ["The parameters are for atoms at rest. Velocities are for the γ ray of 37.13 keV. The coupling is eQVzz, for the ground level's tabulated quadrupole moment Q of −543 mb (Stone, IAEA, INDC(NDS)-0833, 2021).", "The isomer shift is against InSb, from the density at the nucleus by a straight line that is fitted to the measured shifts of 16 sites. In our tests that line put InSb itself at +0.47 mm/s, and not at zero. How well it ranks similar crystals hasn't been tested.", "Spin–orbit coupling is left out, which can move the gradients at and beside Pt and Sb. In our tests it moved some heavy elements' by next to nothing, and Bi's in Bi₂Se₃ by over half."], "values": {"sites": {"Sb": {"isomer_shift_mm_per_s": 1.39, "quadrupole_coupling_mm_per_s": -3.32, "Vzz_1e21_V_per_m2": 7.58, "asymmetry": 0.64, "Vzz_axis": "at 26° to its shortest bond (to Pd)"}}}, "structure": {"cell": {"a": 9.288, "b": 4.155, "c": 8.676, "beta": 101.38}, "sites": [["Pd", "4i", 0.1462, 0, 0.0246], ["Pd", "4i", 0.2856, 0, 0.7545], ["Pd", "4i", 0.3428, 0, 0.4525], ["Pt", "4i", 0.0339, 0, 0.3509], ["Sb", "4i", 0.4229, 0, 0.1791]], "relaxed_in": "r²SCAN", "starting_structure": "a calculated one from the Alexandria database"}, "ground_state": {"method": "r²SCAN", "program": "dft", "energy_above_hull_meV_per_atom": 56, "magnetic_order": "none"}, "notes_on_the_results": {"notes": ["By Löwdin's projections, Sb's valence shell holds 1.56 s and 3.21 p electrons, of which the p orbital along the axis of Vzz holds 1.03 electrons, and the two across it 1.09 each on average. These counts move charge from anions to cations, so they compare only between sites with like neighbours, and to about 0.03 electron. In our tests an imbalance of under 0.2 electron followed the gradient poorly. In a few test crystals an s electron was worth about −19 mm/s of shift, and a p electron +1."]}, "run_times": {"this_property": ["r²SCAN single point with electric field gradients, 2 runs (10 atoms): 13 s (1,296 k-points) and 54 s (2,400 k-points) on 16 vCPUs.", "r²SCAN single point (10 atoms, 576 k-points): 27 s on 16 vCPUs (Intel Xeon).", "Together these used 25 vCPU-minutes."]}}